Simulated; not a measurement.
{"formula": "Ni", "space_group": "P6_3/mmc", "property": "surface energy and work function", "of": {"face": "(0 0 0 1)", "termination": "Ni, with Ni at 2.03 Å beneath it as cut"}, "method": {"name": "r²SCAN on a slab", "program": "dft", "known_error": "In our r²SCAN tests on four faces of Fe and Ni, work functions were 0.25 to 1.0 eV too low, and Fe's mean surface energy matched measurement; other magnets' are untested."}, "notes": ["The slab was started in the crystal's magnetic order, and no other was tried at the face.", "The surface stress is rough: in our test on one face of a metal, it went from 0.8 to 1.9 N/m with the mesh and the thickness.", "The moments are sizes, for each element's outermost atoms, however deep those lie. Each is within a sphere whose radius is about 0.4 of its atom's shortest bond, so a change in that bond at the face changes the value by that alone.", "The cut breaks 57.9 Ni–Ni (2.48 Å) bonds per nm², for the two new faces together.", "The slab is bare and stoichiometric. A learned potential (PET-OMat) chose its cut and starting positions, from which r²SCAN relaxed it. A reconstruction may have been missed, and no other thickness was tried.", "The remaining notes are on the crystal's structure and ground state.", "A real form can lie above another if it is made at high pressure or temperature. DFT can also misrank two forms, as r²SCAN puts rutile above anatase, and hcp Co above bcc.", "r²SCAN can give a metal moments that are too large, or that the real one lacks, and can choose the wrong order."], "caution": "Some of these results are doubtful; see the notes after them.", "values": {"surface_energy_J_per_m2": 2.04, "work_function_eV": 4.94, "tensile_surface_stress_averaged_over_directions_N_per_m": 1.9, "outer_atoms_move_out_from_slab_middle_A": {"Ni": -0.03}, "moment_within_spheres_of_topmost_atoms_μB": {"Ni": 0.87}, "their_moment_within_spheres_in_the_crystal_μB": {"Ni": 0.79}}, "measured": ["Measured on Ni (Fm-3m): mean surface energy 1.81 J/m² (solid-vapor, at the melting point).", "Measured on Ni (Fm-3m): mean surface energy 2.385 J/m² (high temperature, printed temperature unit doubtful).", "Measured on Ni (Fm-3m): mean surface energy 1.94 J/m² (at melting point, in vacuum, zero creep).", "Measured on Ni (Fm-3m): work function 5.35 eV.", "Measured on Ni (Fm-3m): work function 5.15 eV (clean metal electrode).", "Measured on Ni (phase not stated): work function 5.15 eV (clean surface in vacuum)."], "structure": {"cell": {"a": 2.446, "c": 4.071}, "sites": [["Ni", "2c", "1/3", "2/3", 0.25]], "relaxed_in": "r²SCAN", "starting_structure": "a calculated one from the Materials Project", "slab": {"atoms": 8, "thickness_A": 16.3, "surface_cell": {"a": 2.45, "b": 2.45, "gamma": 120.0}}}, "ground_state": {"method": "r²SCAN", "program": "dft", "energy_above_hull_meV_per_atom": 47, "magnetic_order": "ferromagnetic"}, "notes_on_the_results": {"notes": ["The crystal itself has a stress across the face that comes to 0.5 N/m, so the surface stress may be off by about as much.", "The remaining notes are on the crystal's structure and ground state.", "The crystal lies 47 meV per atom above another structure of this formula, a measured one (COD 9013024) in space group Fm-3m."]}, "run_times": {"this_property": ["The learned potential PET-OMat, screening and relaxations of candidate slabs, 3 runs (at most 96 atoms): from 16 s (1 face) to 34 s (12 faces) on 16 vCPUs, summing to 67 s.", "r²SCAN relaxation in a fixed cell, 3 runs (spin-polarised, cell with vacuum): from 18 s (8 atoms, 225 k-points, 3 steps) to 6.7 min (14 atoms, 120 k-points, 4 steps) on 16 vCPUs (AMD EPYC), summing to 8.3 min.", "r²SCAN single point, 4 runs (spin-polarised): from 29 s (2 atoms, 8,464 k-points) to 4.2 min (2 atoms, 9,660 k-points) on 4 vCPUs (AMD EPYC), summing to 9.2 min.", "r²SCAN single point, 2 runs (14 atoms, spin-polarised, cell with vacuum): 3.2 min (276 k-points) and 3.9 min (322 k-points) on 16 vCPUs.", "Together these used 5.0 vCPU-hours.", "These runs were for 3 cuts of its faces together."]}}